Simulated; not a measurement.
{"formula": "Pd2As", "space_group": "P-62m", "property": "plasma frequency and Fermi velocity", "method": {"name": "r²SCAN", "program": "The DFT code and BoltzTraP2 26.3.1", "known_error": "In our tests on 28 metals, its plasma frequencies missed the measured ones by 13% in the median and were mostly too high, most of all in the magnets Fe and FeSn, at 1.7 and 2.6 times the measured."}, "notes": ["BoltzTraP2 interpolated the bands from 792 irreducible k-points. The sums over the Fermi surface are at 300 K, without spin–orbit coupling. The plasma frequency is Drude's, unscreened. All electrons are taken to have one mean free path λ, which isn't calculated. Correlations that make electrons heavier are left out.", "The remaining notes are on the crystal's structure and ground state.", "A real form can lie above another if it is made at high pressure or temperature. DFT can also misrank two forms, as r²SCAN puts rutile above anatase, and hcp Co above bcc."], "caution": "The crystal's structure or ground state is in some doubt; see the notes after the results.", "structure": {"cell": {"a": 6.662, "c": 3.663}, "sites": [["Pd", "3f", 0.3943, 0, 0], ["Pd", "3g", 0.7352, 0, 0.5], ["As", "1a", 0, 0, 0], ["As", "2d", "1/3", "2/3", 0.5]], "relaxed_in": "r²SCAN", "starting_structure": "a calculated one from the Materials Project"}, "values": {"plasma_frequency_eV": 4.03, "rms_fermi_velocity_1e5_m_per_s": 4.21, "resistivity_times_mean_free_path_1e-16_ohm_m2": 14.7, "lowest_plasma_frequency_eV": 3.82, "highest_plasma_frequency_eV": 4.13, "resistivity_times_mean_free_path_along_best_axis_1e-16_ohm_m2": 14.0, "resistivity_times_mean_free_path_along_worst_axis_1e-16_ohm_m2": 16.2}, "ground_state": {"method": "r²SCAN", "program": "dft", "energy_above_hull_meV_per_atom": 14, "magnetic_order": "none"}, "notes_on_the_results": {"notes": ["The plasma frequency is 4.13 eV in the ab plane and 3.82 along c, with a root mean square of 4.03.", "The resistivity times λ is 14.0 × 10⁻¹⁶ Ω m² in the ab plane and 16.2 along c, with a harmonic mean of 14.7.", "The remaining notes are on the crystal's structure and ground state.", "Another structure of this formula, a measured one (COD 9012381) in space group Cmc2_1, lies 12 meV per atom below the crystal."]}, "run_times": {"this_property": ["r²SCAN single point with band energies, 2 runs (9 atoms, 396 k-points): 22 s (bands at 56 k-points) and 32 s (bands at 140 k-points) on 4 vCPUs (AMD EPYC).", "r²SCAN single point with band energies, 5 runs (9 atoms, 396 k-points): from 17 s (bands at 312 k-points) to 28 s (bands at 792 k-points) on 16 vCPUs (AMD EPYC), summing to 1.8 min.", "BoltzTraP2, band interpolation and Boltzmann transport, 4 runs (9 atoms, 4 bands): from 5 s (140 irreducible k-points) to 10 s (792 irreducible k-points) on 4 vCPUs (AMD EPYC), summing to 27 s.", "Together these used 34 vCPU-minutes."]}}